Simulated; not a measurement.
{"formula": "C6H6N2O2", "space_group": "P2_1/c", "property": "electric field gradients and quadrupole couplings", "method": {"name": "r²SCAN+rVV10", "program": "dft", "known_error": "In our tests on 74 crystals, 83 quadrupole couplings of various elements lay typically 10% from the measured ones, and within 25% four times in five, though small ones can be far off."}, "notes": ["The gradients are for atoms at rest. Vzz is the tensor's principal value of largest size. A coupling is the size of eQVzz/h, for the isotope's tabulated quadrupole moment Q (Stone, IAEA, INDC(NDS)-0833, 2021). A site's number counts its element's sites in the structure's order.", "Our tests had no ²H, and no ¹⁴N in a molecule. Where water or a CH₃, NH₃ or NH₄ group turns, a measured coupling is an average, and can be far smaller.", "The remaining notes are on the crystal's structure and ground state.", "In a crystal of molecules, the gap in r²SCAN+rVV10 was typically 35 to 45% narrower than by G₀W₀ in our tests."], "caution": "Some of these results are doubtful; see the notes after them.", "structure": {"cell": {"a": 7.332, "b": 12.139, "c": 6.617, "beta": 109.18}, "sites": [["C", "4e", 0.026, 0.1919, 0.3668], ["C", "4e", 0.0653, 0.7062, 0.6399], ["C", "4e", 0.087, 0.5994, 0.1813], ["C", "4e", 0.2633, 0.6979, 0.6926], ["C", "4e", 0.3564, 0.5867, 0.704], ["C", "4e", 0.3734, 0.7027, 0.23], ["H", "4e", 0.0183, 0.1306, 0.897], ["H", "4e", 0.029, 0.5185, 0.1913], ["H", "4e", 0.1803, 0.1841, 0.4051], ["H", "4e", 0.3608, 0.5313, 0.2507], ["H", "4e", 0.3655, 0.1236, 0.2064], ["H", "4e", 0.3755, 0.2272, 0.733], ["O", "4e", 0.2505, 0.5038, 0.6836], ["O", "4e", 0.4634, 0.0847, 0.7682], ["N", "4e", 0.2789, 0.6057, 0.2242], ["N", "4e", 0.4376, 0.1983, 0.2291]], "relaxed_in": "r²SCAN+rVV10", "starting_structure": "a measured one from the Crystallography Open Database"}, "values": {"sites": {"C1": {"Vzz_1e21_V_per_m2": 1.98, "asymmetry": 0.13}, "C2": {"Vzz_1e21_V_per_m2": 4.42, "asymmetry": 0.05}, "C3": {"Vzz_1e21_V_per_m2": -3.48, "asymmetry": 0.85}, "C4": {"Vzz_1e21_V_per_m2": 1.35, "asymmetry": 0.96}, "C5": {"Vzz_1e21_V_per_m2": 3.37, "asymmetry": 0.19}, "C6": {"Vzz_1e21_V_per_m2": 2.62, "asymmetry": 0.98}, "H1": {"Vzz_1e21_V_per_m2": 2.76, "asymmetry": 0.01, "isotope": "2H", "quadrupole_coupling_size_MHz": 0.191, "highest_NQR_line_MHz": 0.144}, "H2": {"Vzz_1e21_V_per_m2": 2.82, "asymmetry": 0.07, "isotope": "2H", "quadrupole_coupling_size_MHz": 0.195, "highest_NQR_line_MHz": 0.149}, "H3": {"Vzz_1e21_V_per_m2": 2.91, "asymmetry": 0.06, "isotope": "2H", "quadrupole_coupling_size_MHz": 0.201, "highest_NQR_line_MHz": 0.154}, "H4": {"Vzz_1e21_V_per_m2": 1.66, "asymmetry": 0.31, "isotope": "2H", "quadrupole_coupling_size_MHz": 0.115, "highest_NQR_line_MHz": 0.095}, "H5": {"Vzz_1e21_V_per_m2": 2.51, "asymmetry": 0.24, "isotope": "2H", "quadrupole_coupling_size_MHz": 0.174, "highest_NQR_line_MHz": 0.141}, "H6": {"Vzz_1e21_V_per_m2": 3.24, "asymmetry": 0.14, "isotope": "2H", "quadrupole_coupling_size_MHz": 0.224, "highest_NQR_line_MHz": 0.176}, "O1": {"Vzz_1e21_V_per_m2": -12.6, "asymmetry": 0.51, "isotope": "17O", "quadrupole_coupling_size_MHz": 7.78, "highest_NQR_line_MHz": 2.23}, "O2": {"Vzz_1e21_V_per_m2": -11.6, "asymmetry": 0.77, "isotope": "17O", "quadrupole_coupling_size_MHz": 7.21, "highest_NQR_line_MHz": 1.98}, "N1": {"Vzz_1e21_V_per_m2": 3.84, "asymmetry": 0.53, "Vzz_axis": "at 85° to the line to its nearest atom, an H", "isotope": "14N", "quadrupole_coupling_size_MHz": 1.9, "highest_NQR_line_MHz": 1.68}, "N2": {"Vzz_1e21_V_per_m2": -5.95, "asymmetry": 0.59, "Vzz_axis": "at 89° to the line to its nearest atom, an H", "isotope": "14N", "quadrupole_coupling_size_MHz": 2.94, "highest_NQR_line_MHz": 2.64}}}, "ground_state": {"method": "r²SCAN+rVV10", "program": "dft", "energy_above_hull_meV_per_atom": 158, "magnetic_order": "none"}, "notes_on_the_results": {"notes": ["By Löwdin's projections, N1's p orbital along the axis of Vzz holds 1.17 electrons, and the two across it 1.40 each on average; N2's p orbital along the axis of Vzz holds 1.61 electrons, and the two across it 1.30 each on average. These counts move charge from anions to cations, so they compare only between sites with like neighbours, and to about 0.03 electron. In our tests such counts followed large changes of a gradient, but not always those of about 10%.", "Where the asymmetry is near 1, Vzz's sign and axis say little.", "The remaining notes are on the crystal's structure and ground state.", "Its volume ends 6% smaller than in the measured structure from which it began. The calculation leaves out thermal and zero-point expansion.", "Learned potentials relaxed some other structures of this formula and put them higher, and DFT didn't calculate them, so one may still be lower."]}, "run_times": {"this_property": ["r²SCAN+rVV10 single point with electric field gradients (64 atoms, 90 k-points): 26 s on 16 vCPUs (Intel Xeon).", "r²SCAN+rVV10 single point (64 atoms, 90 k-points): 37 s on 16 vCPUs (Intel Xeon).", "Together these used 17 vCPU-minutes."]}}